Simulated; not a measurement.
{"formula": "CdBeTe2", "space_group": "I-42d", "property": "self-trapping of a carrier as a small polaron", "of": {"carrier": "electron"}, "method": {"name": "r²SCAN+rVV10 supercell at one k-point, searched from several distortions in PBEsol, with the carrier's self-interaction avoided by taking its energy from an orbital of the distorted, neutral cell and its forces from a run with a twentieth of it", "program": "VASP 6.6.1, with our DFT code for the permittivities", "known_error": "In 34 cases in oxides and halides, of which only three were free holes, it agreed with measurement on whether a carrier traps itself."}, "notes": ["A starting distortion around a single atom was calculated for Cd and Be, and for no other element.", "The values leave out spin–orbit coupling.", "The remaining notes are on the crystal's structure and ground state.", "The gap in r²SCAN+rVV10 is typically 20 to 30% too narrow, by our tests.", "With spin–orbit coupling a gap in r²SCAN+rVV10 is usually too narrow, so it needn't be nearer the real one than the gap without."], "values": {"trapping_energy_eV": 0.0}, "structure": {"cell": {"a": 6.141, "c": 11.774}, "sites": [["Cd", "4a", 0, 0, 0], ["Be", "4b", 0, 0, 0.5], ["Te", "8d", 0.3002, 0.25, 0.125]], "relaxed_in": "r²SCAN+rVV10", "starting_structure": "a calculated one from the Alexandria database"}, "ground_state": {"method": "r²SCAN+rVV10", "program": "our DFT code", "energy_above_hull_meV_per_atom": 18, "magnetic_order": "none"}, "notes_on_the_results": {"notes": ["The supercell has 48 atoms, and its images lie 11.4 Å apart. In that cell, at one mean-value k-point, away from Γ, VASP relaxed three starting distortions with PBEsol, in which none bound the electron, and then the likeliest of them with r²SCAN+rVV10. In r²SCAN+rVV10, at that k-point, the undistorted cell's lowest empty orbital is 50% on Cd, 39% on Te and 11% on Be, counting only what lies within spheres about the atoms, which would miss much of it if it is s-like.", "No self-trapped electron was found. From the likeliest starting structure it spread too far to count as localised in both functionals, even when the forces that it exerts on the atoms were artificially increased. So the trapping energy is given as 0. A large polaron, wider than the cell, isn't ruled out."]}, "run_times": {"this_property": ["Our DFT code, r²SCAN single point, 2 runs (8 atoms): 7 s (75 k-points) and 13 s (200 k-points) on 4 vCPUs (AMD EPYC).", "Our DFT code, r²SCAN single point with band energies, 3 runs (8 atoms, 75 k-points): from 10 s (bands at 9 k-points) to 19 s (bands at 49 k-points) on 4 vCPUs (AMD EPYC), summing to 39 s.", "Our DFT code, r²SCAN DFPT Γ-point phonons, permittivity and Born charges with their ground state (8 atoms, 75 k-points, further k-points of its own for the field's response): 38 s on 16 vCPUs (AMD EPYC).", "pydefect, finite-size charge corrections: 2 s on 4 vCPUs (Intel Xeon)."]}}